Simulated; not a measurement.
{"series": "F going under Cu(111)", "what_changes": "the coverage", "about": "These values are gathered from the members' own records, and the series may have further members that aren't given here. A pair of members is compared in the methods that have both. The methods disagree on it if two put it in opposite orders, each by more than any stated margin, and it's otherwise too close to tell if one is within that margin. Signs are counted likewise. A percentage is null where the mean size is within the margin. Agreement between methods doesn't show that they're right.", "quantities": [{"quantity": "the shallow state's energy over that on the face, in eV", "methods_and_checks": ["Plane-wave PAW DFT in VASP 6.6.1, with its usual datasets at 450 eV. rev-vdW-DF2 made the structures, from the proposals of the learned potential PET-MAD. RPBE, BEEF-vdW and r²SCAN+rVV10 are single points on those, with all lengths scaled to each one's own lattice. The face is an ideal one, in a small cell with no other defect, and energies are electronic unless they say otherwise. The shallow zone is the first 2 to 3 Å under the face, and the deep one the next as many. The values are for one atom going under, while any others stay on the face. Our check against measurements, mostly quoted ones, had only lone atoms in pure metals, with no halogen and only two on a lattice site. It added the interstitials' zero-point energies. For the deepest H's energy against the enthalpy of solution in the bulk, in 14 cases (H), rev-vdW-DF2 was off by a mean 0.11 eV (24% of their mean size), and by 21% in the changes between them, which met our mark. The first figure is 42% in RPBE, 52% in BEEF-vdW and 23% in r²SCAN+rVV10. For the face's state against the deepest, beside the enthalpy of segregation, in 15 cases (C, S, Si and H), rev-vdW-DF2 was off by a mean 0.29 eV (23% of their mean size), and by 56% in the changes between them, which missed our mark. The first figure is 25% in RPBE, 25% in BEEF-vdW and 30% in r²SCAN+rVV10. Those on a lattice site were off by 0.70 eV (50%) and 0.75 eV (79%), against measurements that we had marked beforehand as weak. For the barriers against measured ones, most of which are of diffusion in the bulk and were set beside the inner hop's, in 15 cases (C, H, N and O), rev-vdW-DF2 was off by a mean 0.24 eV (18% of their mean size), and by 34% in the changes between them, which missed our mark. The first figure is 17% in RPBE, 19% in BEEF-vdW and 19% in r²SCAN+rVV10."], "members": [{"member": "2.0 on each nm²", "note": "The top before the deep state has a minimum on its inner side that lies 0.10 eV under that side's state, so the barrier from there is that much higher.", "rev-vdW-DF2": 2.65, "RPBE": 2.67, "BEEF-vdW": 2.44, "r²SCAN+rVV10": 2.94}, {"member": "5.9 on each nm²", "note": "The shallow state has one of the film's atoms 1.2 Å off its site, so its energy includes that rearrangement. The shallow state isn't the lowest that was found. A structure with a further guest on another site lies 0.08 eV lower, in rev-vdW-DF2 on the structures' mesh, and such structures weren't sought for themselves. The deep state has one of the film's atoms 1.3 Å off its site, so its energy includes that rearrangement. The deep state isn't the lowest that was found. A structure with one of the film's atoms moved by over 1.5 Å lies 0.07 eV lower, in rev-vdW-DF2 on the structures' mesh, and such structures weren't sought for themselves. The top before the shallow state isn't on PET-MAD's lowest route, which gave none in DFT, so it may be too high. The search hadn't ended after 170 DFT calculations. The top before the shallow state may be too high, as another route couldn't be settled in DFT. Its highest saddle lay under one of the two states. The top before the shallow state is mainly a motion of other atoms than the one that goes in, so its prefactors are rough. The top before the deep state has a minimum on its inner side that lies 0.12 eV under that side's state, so the barrier from there is that much higher. The top before the deep state is mainly a motion of other atoms than the one that goes in, so its prefactors are rough.", "rev-vdW-DF2": 2.23, "RPBE": 2.26, "BEEF-vdW": 2.02, "r²SCAN+rVV10": 2.45}], "agreement": {"margin": 0.05, "all methods": {"on_each_member's_sign": {"agree": 2, "disagree": 0}, "on_each_pair's_order": {"agree": 1, "disagree": 0}}, "RPBE against rev-vdW-DF2": {"on_each_member's_sign": {"agree": 2, "disagree": 0}, "on_each_pair's_order": {"agree": 1, "disagree": 0}, "mean_difference": 0.025, "mean_absolute_difference_as_percent_of_the_mean_size": 1.0, "mean_absolute_difference_in_changes_between_members_as_percent_of_their_mean_size": 2.4}, "BEEF-vdW against rev-vdW-DF2": {"on_each_member's_sign": {"agree": 2, "disagree": 0}, "on_each_pair's_order": {"agree": 1, "disagree": 0}, "mean_difference": -0.21, "mean_absolute_difference_as_percent_of_the_mean_size": 8.6, "mean_absolute_difference_in_changes_between_members_as_percent_of_their_mean_size": 0.0}, "r²SCAN+rVV10 against rev-vdW-DF2": {"on_each_member's_sign": {"agree": 2, "disagree": 0}, "on_each_pair's_order": {"agree": 1, "disagree": 0}, "mean_difference": 0.255, "mean_absolute_difference_as_percent_of_the_mean_size": 10.5, "mean_absolute_difference_in_changes_between_members_as_percent_of_their_mean_size": 16.7}}}, {"quantity": "the deep state's energy over that on the face, in eV", "methods_and_checks": ["Plane-wave PAW DFT in VASP 6.6.1, with its usual datasets at 450 eV. rev-vdW-DF2 made the structures, from the proposals of the learned potential PET-MAD. RPBE, BEEF-vdW and r²SCAN+rVV10 are single points on those, with all lengths scaled to each one's own lattice. The face is an ideal one, in a small cell with no other defect, and energies are electronic unless they say otherwise. The shallow zone is the first 2 to 3 Å under the face, and the deep one the next as many. The values are for one atom going under, while any others stay on the face. Our check against measurements, mostly quoted ones, had only lone atoms in pure metals, with no halogen and only two on a lattice site. It added the interstitials' zero-point energies. For the deepest H's energy against the enthalpy of solution in the bulk, in 14 cases (H), rev-vdW-DF2 was off by a mean 0.11 eV (24% of their mean size), and by 21% in the changes between them, which met our mark. The first figure is 42% in RPBE, 52% in BEEF-vdW and 23% in r²SCAN+rVV10. For the face's state against the deepest, beside the enthalpy of segregation, in 15 cases (C, S, Si and H), rev-vdW-DF2 was off by a mean 0.29 eV (23% of their mean size), and by 56% in the changes between them, which missed our mark. The first figure is 25% in RPBE, 25% in BEEF-vdW and 30% in r²SCAN+rVV10. Those on a lattice site were off by 0.70 eV (50%) and 0.75 eV (79%), against measurements that we had marked beforehand as weak. For the barriers against measured ones, most of which are of diffusion in the bulk and were set beside the inner hop's, in 15 cases (C, H, N and O), rev-vdW-DF2 was off by a mean 0.24 eV (18% of their mean size), and by 34% in the changes between them, which missed our mark. The first figure is 17% in RPBE, 19% in BEEF-vdW and 19% in r²SCAN+rVV10."], "members": [{"member": "2.0 on each nm²", "note": "The top before the deep state has a minimum on its inner side that lies 0.10 eV under that side's state, so the barrier from there is that much higher.", "rev-vdW-DF2": 3.04, "RPBE": 3.01, "BEEF-vdW": 2.85, "r²SCAN+rVV10": 3.33}, {"member": "5.9 on each nm²", "note": "The shallow state has one of the film's atoms 1.2 Å off its site, so its energy includes that rearrangement. The shallow state isn't the lowest that was found. A structure with a further guest on another site lies 0.08 eV lower, in rev-vdW-DF2 on the structures' mesh, and such structures weren't sought for themselves. The deep state has one of the film's atoms 1.3 Å off its site, so its energy includes that rearrangement. The deep state isn't the lowest that was found. A structure with one of the film's atoms moved by over 1.5 Å lies 0.07 eV lower, in rev-vdW-DF2 on the structures' mesh, and such structures weren't sought for themselves. The top before the shallow state isn't on PET-MAD's lowest route, which gave none in DFT, so it may be too high. The search hadn't ended after 170 DFT calculations. The top before the shallow state may be too high, as another route couldn't be settled in DFT. Its highest saddle lay under one of the two states. The top before the shallow state is mainly a motion of other atoms than the one that goes in, so its prefactors are rough. The top before the deep state has a minimum on its inner side that lies 0.12 eV under that side's state, so the barrier from there is that much higher. The top before the deep state is mainly a motion of other atoms than the one that goes in, so its prefactors are rough.", "rev-vdW-DF2": 2.76, "RPBE": 2.69, "BEEF-vdW": 2.49, "r²SCAN+rVV10": 3.06}, {"member": "9.9 on each nm²", "note": "The deep state has one of the film's atoms 1.2 Å off its site, so its energy includes that rearrangement. The deep state isn't the lowest that was found. A structure with one of the film's atoms moved by over 1.5 Å lies 0.41 eV lower, in rev-vdW-DF2 on the structures' mesh, and such structures weren't sought for themselves.", "rev-vdW-DF2": 2.19, "RPBE": 2.07, "BEEF-vdW": 1.88, "r²SCAN+rVV10": 2.44}], "agreement": {"margin": 0.05, "all methods": {"on_each_member's_sign": {"agree": 3, "disagree": 0}, "on_each_pair's_order": {"agree": 3, "disagree": 0}}, "RPBE against rev-vdW-DF2": {"on_each_member's_sign": {"agree": 3, "disagree": 0}, "on_each_pair's_order": {"agree": 3, "disagree": 0}, "mean_difference": -0.0733, "mean_absolute_difference_as_percent_of_the_mean_size": 2.8, "mean_absolute_difference_in_changes_between_members_as_percent_of_their_mean_size": 10.6}, "BEEF-vdW against rev-vdW-DF2": {"on_each_member's_sign": {"agree": 3, "disagree": 0}, "on_each_pair's_order": {"agree": 3, "disagree": 0}, "mean_difference": -0.257, "mean_absolute_difference_as_percent_of_the_mean_size": 9.6, "mean_absolute_difference_in_changes_between_members_as_percent_of_their_mean_size": 14.1}, "r²SCAN+rVV10 against rev-vdW-DF2": {"on_each_member's_sign": {"agree": 3, "disagree": 0}, "on_each_pair's_order": {"agree": 3, "disagree": 0}, "mean_difference": 0.28, "mean_absolute_difference_as_percent_of_the_mean_size": 10.5, "mean_absolute_difference_in_changes_between_members_as_percent_of_their_mean_size": 5.9}}}, {"quantity": "the barrier from the face to the shallow state, in eV", "methods_and_checks": ["Plane-wave PAW DFT in VASP 6.6.1, with its usual datasets at 450 eV. rev-vdW-DF2 made the structures, from the proposals of the learned potential PET-MAD. RPBE, BEEF-vdW and r²SCAN+rVV10 are single points on those, with all lengths scaled to each one's own lattice. The face is an ideal one, in a small cell with no other defect, and energies are electronic unless they say otherwise. The shallow zone is the first 2 to 3 Å under the face, and the deep one the next as many. The values are for one atom going under, while any others stay on the face. Our check against measurements, mostly quoted ones, had only lone atoms in pure metals, with no halogen and only two on a lattice site. It added the interstitials' zero-point energies. For the deepest H's energy against the enthalpy of solution in the bulk, in 14 cases (H), rev-vdW-DF2 was off by a mean 0.11 eV (24% of their mean size), and by 21% in the changes between them, which met our mark. The first figure is 42% in RPBE, 52% in BEEF-vdW and 23% in r²SCAN+rVV10. For the face's state against the deepest, beside the enthalpy of segregation, in 15 cases (C, S, Si and H), rev-vdW-DF2 was off by a mean 0.29 eV (23% of their mean size), and by 56% in the changes between them, which missed our mark. The first figure is 25% in RPBE, 25% in BEEF-vdW and 30% in r²SCAN+rVV10. Those on a lattice site were off by 0.70 eV (50%) and 0.75 eV (79%), against measurements that we had marked beforehand as weak. For the barriers against measured ones, most of which are of diffusion in the bulk and were set beside the inner hop's, in 15 cases (C, H, N and O), rev-vdW-DF2 was off by a mean 0.24 eV (18% of their mean size), and by 34% in the changes between them, which missed our mark. The first figure is 17% in RPBE, 19% in BEEF-vdW and 19% in r²SCAN+rVV10."], "members": [{"member": "2.0 on each nm²", "note": "The top before the deep state has a minimum on its inner side that lies 0.10 eV under that side's state, so the barrier from there is that much higher.", "rev-vdW-DF2": 2.66, "RPBE": 2.68, "BEEF-vdW": 2.44, "r²SCAN+rVV10": 2.94}, {"member": "5.9 on each nm²", "note": "The shallow state has one of the film's atoms 1.2 Å off its site, so its energy includes that rearrangement. The shallow state isn't the lowest that was found. A structure with a further guest on another site lies 0.08 eV lower, in rev-vdW-DF2 on the structures' mesh, and such structures weren't sought for themselves. The deep state has one of the film's atoms 1.3 Å off its site, so its energy includes that rearrangement. The deep state isn't the lowest that was found. A structure with one of the film's atoms moved by over 1.5 Å lies 0.07 eV lower, in rev-vdW-DF2 on the structures' mesh, and such structures weren't sought for themselves. The top before the shallow state isn't on PET-MAD's lowest route, which gave none in DFT, so it may be too high. The search hadn't ended after 170 DFT calculations. The top before the shallow state may be too high, as another route couldn't be settled in DFT. Its highest saddle lay under one of the two states. The top before the shallow state is mainly a motion of other atoms than the one that goes in, so its prefactors are rough. The top before the deep state has a minimum on its inner side that lies 0.12 eV under that side's state, so the barrier from there is that much higher. The top before the deep state is mainly a motion of other atoms than the one that goes in, so its prefactors are rough.", "rev-vdW-DF2": 2.3, "RPBE": 2.31, "BEEF-vdW": 2.07, "r²SCAN+rVV10": 2.54}], "agreement": {"margin": 0.05, "all methods": {"on_each_member's_sign": {"agree": 2, "disagree": 0}, "on_each_pair's_order": {"agree": 1, "disagree": 0}}, "RPBE against rev-vdW-DF2": {"on_each_member's_sign": {"agree": 2, "disagree": 0}, "on_each_pair's_order": {"agree": 1, "disagree": 0}, "mean_difference": 0.015, "mean_absolute_difference_as_percent_of_the_mean_size": 0.6, "mean_absolute_difference_in_changes_between_members_as_percent_of_their_mean_size": 2.8}, "BEEF-vdW against rev-vdW-DF2": {"on_each_member's_sign": {"agree": 2, "disagree": 0}, "on_each_pair's_order": {"agree": 1, "disagree": 0}, "mean_difference": -0.225, "mean_absolute_difference_as_percent_of_the_mean_size": 9.1, "mean_absolute_difference_in_changes_between_members_as_percent_of_their_mean_size": 2.8}, "r²SCAN+rVV10 against rev-vdW-DF2": {"on_each_member's_sign": {"agree": 2, "disagree": 0}, "on_each_pair's_order": {"agree": 1, "disagree": 0}, "mean_difference": 0.26, "mean_absolute_difference_as_percent_of_the_mean_size": 10.5, "mean_absolute_difference_in_changes_between_members_as_percent_of_their_mean_size": 11.1}}}]}